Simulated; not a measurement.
{"formula": "Na2FeO4", "space_group": "Cmcm", "property": "relaxed structure and formation energy", "method": {"name": "r²SCAN+U (U = 2.5 eV on Fe)", "program": "dft", "known_error": "On oxides and halides with a U in our tests, it missed measured formation enthalpies by 0.03 eV per atom and volumes by 1% on average. Its competing phases and elements may have used one too. Put on one zero, their energies agreed within 0.13 meV per atom in nine of ten, but about one magnetic run in fifty ended in another state."}, "notes": ["A learned potential took the relaxation's first steps, and DFT finished it. No distortion of lower symmetry was looked for, except any that an order of spins or orbitals brings, so the crystal may be unstable against one.", "The hull is built from a list of measured and predicted phases of these elements, in the same method. Most of those were relaxed by a learned potential and then loosely by DFT, which in a few left the potential's cell as it was.", "The energies of the metals with a U, and of O₂, F₂ and Cl₂, each have a shift that is fitted to measured formation enthalpies.", "A label such as Na1 counts that element's sites, in the structure's order.", "The formation energy is relative to bcc Na, Fe's fitted energy and O₂'s fitted energy.", "In our tests on oxides, the gap in r²SCAN with a U missed measured ones by 0.5 eV on average, and was about as often too wide as too narrow.", "r²SCAN+U can choose the wrong magnetic order, or give one to a crystal that really has none."], "caution": "Some of these results are doubtful; see the notes after them.", "values": {"formation_energy_eV_per_atom": -1.309, "energy_above_hull_meV_per_atom": 127, "band_gap_eV": 1.84, "gap_is_direct": false, "least_direct_gap_eV": 2.06, "density_g_per_cm3": 2.94, "volume_Å3_per_atom": 13.38, "magnetic_order": "antiferromagnetic", "kind_of_order_is_decided_in_this_method": true, "net_moment_μB_per_formula_unit": 0.0, "dimensions_of_bonding": 3, "is_polar": false, "nearest_neighbours_Å": {"Fe–O": 1.63, "Na–O": 2.31}, "neighbours": {"Na1": "6 O (2 at 2.33 and 4 at 2.38 Å) [NaO₆ octahedron, angles 81 to 99°]", "Na2": "6 O (2 at 2.31, 2 at 2.46 and 2 at 2.94 Å) [4 more O at 3.22 Å]", "Fe": "4 O (2 at 1.63 and 2 at 1.65 Å) [FeO₄ tetrahedron]", "O1": "1 Fe at 1.63 Å and 2 Na at 2.31 and 2.33 Å", "O2": "1 Fe at 1.65 Å and 4 Na (2 at 2.38, 1 at 2.46 and 1 at 2.94 Å)"}, "shortest_distances_of_other_pairs_Å": {"Na–Fe": 3.03, "Na–Na": 3.38}, "lowest_mixture_of_other_formulas": [{"formula": "NaFeO2", "space_group": "R-3m", "share_of_atoms": 0.571, "formation_energy_eV_per_atom": -1.797, "structure_is_from": "the Materials Project"}, {"formula": "NaO2", "space_group": "Pnnm", "share_of_atoms": 0.429, "formation_energy_eV_per_atom": -0.954, "structure_is_from": "the Materials Project"}], "energy_above_that_mixture_meV_per_atom": 127}, "measured": ["Measured on Na2FeO4 (phase not stated): formation enthalpy -251 kcal/mol.", "Measured on Na2FeO4 (phase not stated): formation enthalpy -251 kcal/mol, or -1.55 eV/atom."], "structure": {"cell": {"a": 5.76, "b": 9.134, "c": 7.121}, "sites": [["Na", "4a", 0, 0, 0], ["Na", "4c", 0, 0.315, 0.25], ["Fe", "4c", 0, 0.6465, 0.25], ["O", "8f", 0, 0.2498, 0.564], ["O", "8g", 0.2325, 0.5408, 0.25]], "relaxed_in": "r²SCAN+U (U = 2.5 eV on Fe)", "before_relaxation": {"source": "a calculated one from the Materials Project", "space_group": "Cmcm", "cell": {"a": 5.89, "b": 9.346, "c": 7.225}, "sites": [["Na", "4a", 0, 0, 0], ["Na", "4c", 0, 0.3185, 0.25], ["Fe", "4c", 0, 0.6471, 0.25], ["O", "8f", 0, 0.2502, 0.5641], ["O", "8g", 0.2304, 0.5423, 0.25]]}}, "notes_on_the_results": {"notes": ["Through its 6 O, Na1 shares faces with 2 Na, edges with 2 Na, and corners with 4 Na (Na–O–Na 103°) and 6 Fe. Through its 6 O, Na2 shares faces with 2 Na, an edge with 1 Fe, and corners with 8 Na (Na–O–Na 103 to 179°) and 4 Fe. Through its 4 O, Fe shares an edge with 1 Na, and corners with 10 Na.", "Another structure of this formula, one built by analogy with a form of K₂FeO₄, in space group Pnma, lies 18 meV per atom above the crystal.", "The relaxed crystal is itself among the listed phases, one from the Materials Project, and the Materials Project or the COD lists a sample in its space group.", "Occupations of the d shells' natural orbitals, out of 1 for each spin, with U = 2.5 eV on Fe: Fe, majority 0.99 × 2, 0.60, 0.59 × 2 and minority 0.50, 0.49 × 2, 0.42, 0.39.", "The electrons with a U may settle in several states, and this is the lowest that a search found in this cell.", "The band gap is indirect, from Γ to the zone-boundary point k = (0, 1, 0). The least direct gap lies at the zone-boundary point k = (0, 1, 0.5). Here k is in the reciprocal axes of the conventional cell."]}, "run_times": {"relaxation_and_ground_state": ["r²SCAN+U single point, 14 runs: from 7 s (14 atoms, 48 k-points, light settings) to 26 s (14 atoms, 144 k-points, spin-polarised, light settings) on 4 vCPUs (AMD EPYC), summing to 3.5 min.", "r²SCAN+U single point, 11 runs (spin-polarised): from 9 s (28 atoms, 32 k-points, light settings) to 15 s (28 atoms, 90 k-points, light settings) on 16 vCPUs (AMD EPYC), summing to 2.0 min.", "r²SCAN+U search for the lowest filling of the orbitals, 3 runs (14 atoms, spin-polarised, light settings): from 14 s to 66 s (both of those: 18 k-points) on 4 vCPUs (AMD EPYC), summing to 2.2 min.", "r²SCAN+U relaxation (14 atoms, 48 k-points, spin-polarised, 6 steps): 11 s on 16 vCPUs (AMD EPYC).", "r²SCAN+U single point with band energies, 2 runs (14 atoms, 192 k-points, spin-polarised): 17 s (bands at 24 k-points) and 21 s (bands at 77 k-points) on 16 vCPUs (AMD EPYC).", "Together these used 68 vCPU-minutes."]}}